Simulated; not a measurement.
{"formula": "LaHf2N3", "space_group": "P-3m1", "property": "band gap", "method": {"name": "HSE06, without phonons or spin–orbit coupling", "program": "dft", "known_error": "In our tests HSE06 closed several narrow gaps, of up to 0.3 eV, and an optical one of 0.75 eV. A zero can also be false where the real crystal has a lower symmetry."}, "notes": ["The calculation keeps the crystal's symmetry, so it could miss a gap that needs orbitals or charges to order, or atoms to pair."], "values": {"band_gap_eV": 0.0}, "structure": {"cell": {"a": 3.283, "c": 8.619}, "sites": [["La", "1a", 0, 0, 0], ["Hf", "2d", "1/3", "2/3", 0.342], ["N", "1b", 0, 0, 0.5], ["N", "2d", "1/3", "2/3", 0.7825]], "relaxed_in": "r²SCAN", "starting_structure": "a calculated one from the Open Quantum Materials Database"}, "ground_state": {"method": "r²SCAN", "program": "dft", "energy_above_hull_meV_per_atom": 0, "band_gap_eV": 0.0, "band_gap_with_spin_orbit_eV": 0.0, "magnetic_order": "none"}, "run_times": {"this_property": ["HSE06 single point with band energies (6 atoms, 243 k-points, bands at 4 k-points): 1.9 min on 16 vCPUs (Intel Xeon)."]}}